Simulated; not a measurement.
{"formula": "ZnO", "space_group": "P6_3mc", "property": "infrared spectrum", "method": {"name": "r²SCAN, from the harmonic vibrations at Γ and the Born charges", "program": "dft", "known_error": "In our tests of r²SCAN on 200 measured infrared and Raman lines of 41 crystals, half of the frequencies were within 1.6% and nine in ten within 7%, soft ones worst, but no intensity was compared with a measurement."}, "notes": ["By symmetry, the optical modes are 4E2, seen in Raman spectra alone; 3A1 + 3E1, seen in both Raman and infrared spectra; and 4B1, seen in neither.", "Only a few kinds of bond are examined in naming a mode's motion, so it may also stretch others.", "The lines are at their harmonic, transverse frequencies. Stability away from Γ wasn't calculated. Intensities are areas, averaged over directions and for a mole of the formula as it's written. A relative one has the largest as 100, and is null where symmetry forbids the line. Brackets give the direction of the field that is absorbed. Only the main shares of the kinetic energy are given.", "The remaining notes are on the crystal's structure and ground state.", "A crystal with this formula and space group has been made, but this one began from another, predicted structure, and needn't have the same arrangement of atoms.", "The gap of an oxide of Zn, Cd, In or tetravalent Sn in r²SCAN is often half the real one."], "values": {"infrared_active_lines": 6, "strongest_line_cm-1": 394, "its_intensity_km_per_mol": 668, "total_intensity_km_per_mol": 1012, "highest_polar_longitudinal_frequency_cm-1": 563, "lines": [{"frequency_cm-1": 66, "symmetry": "E2", "relative_intensity": null, "raman_active": true, "kinetic_energy": "Zn 84%, O 16%"}, {"frequency_cm-1": 69, "symmetry": "E2", "relative_intensity": null, "raman_active": true, "kinetic_energy": "Zn 84%, O 16%"}, {"frequency_cm-1": 89, "symmetry": "E1 (⊥ c)", "relative_intensity": 0, "raman_active": true, "kinetic_energy": "Zn 86%"}, {"frequency_cm-1": 186, "symmetry": "B1", "relative_intensity": null, "raman_active": false, "kinetic_energy": "Zn 88%"}, {"frequency_cm-1": 187, "symmetry": "B1", "relative_intensity": null, "raman_active": false, "kinetic_energy": "Zn 88%"}, {"frequency_cm-1": 261, "symmetry": "A1 (∥ c)", "relative_intensity": 0, "raman_active": true, "kinetic_energy": "Zn 99%"}, {"frequency_cm-1": 384, "symmetry": "A1 (∥ c)", "relative_intensity": 51, "raman_active": true, "kinetic_energy": "O 80%, Zn 20%", "motion": "stretches Zn–O"}, {"frequency_cm-1": 394, "symmetry": "E1 (⊥ c)", "relative_intensity": 100, "raman_active": true, "kinetic_energy": "O 80%, Zn 20%", "motion": "stretches Zn–O"}, {"frequency_cm-1": 410, "symmetry": "E2", "relative_intensity": null, "raman_active": true, "kinetic_energy": "O 84%, Zn 16%", "motion": "stretches Zn–O"}, {"frequency_cm-1": 414, "symmetry": "E2", "relative_intensity": null, "raman_active": true, "kinetic_energy": "O 84%, Zn 16%", "motion": "stretches Zn–O"}, {"frequency_cm-1": 429, "symmetry": "E1 (⊥ c)", "relative_intensity": 0, "raman_active": true, "kinetic_energy": "O 86%", "motion": "stretches Zn–O"}, {"frequency_cm-1": 549, "symmetry": "A1 (∥ c)", "relative_intensity": 0, "raman_active": true, "kinetic_energy": "O 99%", "motion": "stretches Zn–O"}, {"frequency_cm-1": 554, "symmetry": "B1", "relative_intensity": null, "raman_active": false, "kinetic_energy": "O 88%", "motion": "stretches Zn–O"}, {"frequency_cm-1": 559, "symmetry": "B1", "relative_intensity": null, "raman_active": false, "kinetic_energy": "O 88%", "motion": "stretches Zn–O"}]}, "measured": ["Measured on ZnO (wurtzite, P63mc): zone-centre LO phonon 575 cm⁻¹ (single crystal, 298 K, A1, Raman scattering).", "Measured on ZnO (wurtzite, P63mc): zone-centre LO phonon 583 cm⁻¹ (E1 (E perpendicular to c)).", "Measured on ZnO (phase not stated): zone-centre LO phonon 581 cm⁻¹ (single crystal, 2 K, photoluminescence peak spacing)."], "structure": {"cell": {"a": 3.226, "c": 10.473}, "sites": [["Zn", "2a", 0, 0, 0], ["Zn", "2b", "1/3", "2/3", 0.2502], ["O", "2a", 0, 0, 0.1887], ["O", "2b", "1/3", "2/3", 0.4385]], "relaxed_in": "r²SCAN", "starting_structure": "a calculated one from the Open Quantum Materials Database"}, "ground_state": {"method": "r²SCAN", "program": "dft", "energy_above_hull_meV_per_atom": 0, "magnetic_order": "none"}, "notes_on_the_results": {"notes": ["The Born charges, as means over directions and each element's atoms, are 2.11 for Zn and −2.11 for O."]}, "run_times": {"this_property": ["r²SCAN DFPT Γ-point phonons, permittivity and Born charges with their ground state (8 atoms, 300 k-points, 1,125-point k-mesh for the density and further k-points of its own for the field's response): 44 s on 16 vCPUs (AMD EPYC)."]}}